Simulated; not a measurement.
{"formula": "CdAl2Te4", "space_group": "I-4", "property": "spin–orbit splittings at the band edges", "method": {"name": "r²SCAN with spin–orbit coupling", "program": "dft", "known_error": "In our tests on 11 semiconductors with no atom heavier than tellurium, r²SCAN's split-off energies were typically 5% under the measured ones (in Carrier and Wei, arXiv:cond-mat/0403409), while its gaps are usually too narrow, and its spin splittings have had only one test against measurement (Sakano et al., arXiv:1205.3005)."}, "notes": ["The bands, and so the gap, were made self-consistent with spin–orbit coupling, with no atom moved.", "The remaining notes are on the crystal's structure and ground state.", "The gap in r²SCAN+rVV10 is typically 20 to 30% too narrow, by our tests.", "With spin–orbit coupling a gap in r²SCAN+rVV10 is usually too narrow, so it needn't be nearer the real one than the gap without."], "values": {"r²SCAN_gap_without_the_coupling_eV": 2.25, "r²SCAN_gap_with_the_coupling_eV": 1.99, "valence_top_at": "Γ", "conduction_bottom_at": "Γ", "valence_split_off_energy_eV": 0.81, "valence_spin_splitting_meV": 0, "valence_spin_splitting_coefficient_α_eV_Å": "under 0.05", "conduction_spin_splitting_meV": 0, "conduction_spin_splitting_coefficient_α_eV_Å": 0.23}, "structure": {"cell": {"a": 6.193, "c": 11.782}, "sites": [["Cd", "2a", 0, 0, 0], ["Al", "2b", 0, 0, 0.5], ["Al", "2c", 0, 0.5, 0.25], ["Te", "8g", 0.2261, 0.2455, 0.6378]], "relaxed_in": "r²SCAN+rVV10", "starting_structure": "a calculated one from the Materials Project"}, "ground_state": {"method": "r²SCAN+rVV10", "program": "dft", "energy_above_hull_meV_per_atom": 0, "magnetic_order": "none"}, "notes_on_the_results": {"notes": ["Without the coupling, the valence edge at Γ has three levels within 103 meV. With it, the second pair of levels there lies 79 meV lower than the first, and the third 850 meV lower. That fits one threefold level which the crystal field has split, with a split-off energy of 805 meV, though the levels' orbitals weren't examined.", "Without the coupling, the conduction edge isn't a threefold level that lies clear of the other bands, so it gets no split-off energy.", "Spins at the valence edge: the band's two branches lie within 1 meV of each other. Near Γ they have no splitting that is linear in k, or one with a coefficient under 0.05 eV Å. The fit gives about 0.037, which is too small to be resolved here.", "Spins at the conduction edge: the band's two branches lie within 1 meV of each other. Near Γ they part by 2αk, with a linear coefficient α of 0.23 eV Å across [0 0 1] and next to nothing along it. The spins turn the opposite way to k as k goes round the point, in Dresselhaus's pattern. Their component along any one axis makes up at most 50% of their squared length, with each direction of k weighted by its splitting squared. Rashba's pattern makes up 0% of the spins' squared length, with the same weights."]}, "run_times": {"this_property": ["r²SCAN single point, 2 runs (7 atoms): 9 s (4×4×4 k-mesh) and 17 s (200 k-points) on 4 vCPUs (AMD EPYC).", "r²SCAN single point with band energies, 2 runs (7 atoms, 4×4×4 k-mesh): 11 s (bands at 26 k-points) and 18 s (bands at 62 k-points) on 4 vCPUs (AMD EPYC).", "r²SCAN+SOC single point with band energies (7 atoms, 4×4×4 k-mesh, with a search for the band edges over many further k-points): 23 s on 16 vCPUs (AMD EPYC).", "Together these used 9.8 vCPU-minutes."]}}